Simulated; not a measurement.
{"step": "Ru(CO)5* → Ru(CO)4* + CO*", "covered_by": "O*, 8 in the cell, or 5.0 a nm²", "face": "Ru(0001)", "about": "Part of a network of reactions for the thermal atomic layer deposition of Ru on itself. The slab was cut from the crystal at rev-vdW-DF2's lattice (a = 2.711, c = 4.276 Å), and is 6.4 Å thick, with its lowest 50% of atoms held. In rev-vdW-DF2's tests of this slab with Cl, CO and an adatom, a finer k-mesh than the energies' moved an energy of adsorption by up to 0.01 eV (0.5%), a wider cell (where the site was the same) by 0.01 eV (0.6%), and more held layers by 0.07 eV (3.3%), where the percentages are of those energies' mean size.", "method": "Plane-wave PAW DFT in our DFT code. rev-vdW-DF2 made the structures and vibrations, from starts that learned potentials proposed, and r²SCAN+rVV10, optB88-vdW and RPBE are single points on those structures. optB88-vdW is close kin to rev-vdW-DF2, so their agreement shows little. RPBE has no dispersion, so it binds large fragments too weakly, to the slab and to each other. A star marks what is adsorbed. Energies are electronic, with no zero-point energy unless they say so. PET-MAD ran with D3 dispersion. The slab is Ru100, with its lowest 50 atoms held, in a cell of 1.59 nm² by 25 Å, with a dipole correction. Its k-mesh is 2×2 shifted for structures and 3×3 shifted for energies, which are extrapolated from a Gaussian smearing of 0.2 eV. Each energy had a search for lower electronic states. rev-vdW-DF2's also tested for a magnet, and the other methods have spin only where it found one. In a bond or a structure the slab's atoms are marked (s) and the layer's (l), and z is from the slab's highest atom under the layer alone. Atoms count as bonded within 1.22 times the sum of their covalent radii plus 0.1 Å, and hollows of different stacking aren't told apart. Wavenumbers are with the slab held still, so by the reduced mass the stretch of a bond to one of its atoms is too low, by up to about half where that atom is much the lighter. The layer is held still too, so the stretch of a heavy atom's bond to one of its light atoms can be several times too low. The layer's copies are spectators, and whatever the equation names is added to them. Every structure has that same count, which stay whole on the slab but are arranged anew, and its energy is taken against the layer alone, as its own search arranged it, which needn't be the lowest way. What is added can squeeze the spectators into the rest of a small cell, which can cost more than on a wide face at this coverage. Only a metal atom that is added, bare or in a complex, may bond to spectators, and not if one of its ligands is their like. Any other bond to one counts as another species, and so as another step. Whether such a layer would form, or last at a process's temperature, isn't tested here. Each reactant and product is at its lowest found, in a cell of its own with the whole layer. But Ru(CO)5* was sought by landing the free molecule, so a lower form may lie behind a barrier. A path may pass through such a form, and the values still count from the given one.", "the_layer_alone_in_rev-vdW-DF2": {"copies_by_their_bonds": {"O to 3 Ru": 8}}, "search": "The learned potential PET-MAD began 18 scans and 40 guesses with the bonds half made, tried tops in 64 further arrangements of the spectators, and refined the lowest. DFT tried 3 of its lowest paths, and a lower one may exist. Moves between sites, of the spectators too, are taken to be faster than the step.", "known_errors": ["Against 15 barriers of small molecules on Ru, Rh, Ir and NiAl, derived from measurements (three are those of functionals that match molecular beams, one of them RPBE), the mean absolute error was 0.41 eV (46% of the mean size) in rev-vdW-DF2, 0.50 (55%) in r²SCAN+rVV10, 0.35 (39%) in optB88-vdW and 0.16 (18%) in RPBE. On average rev-vdW-DF2 put the 7 from the gas 0.56 eV (77%) too low, the 5 splittings on the surface 0.29 eV (31%) too low and the 3 recombinations 0.28 eV (22%) too high. In rev-vdW-DF2, 29 differences between them of over 0.2 eV (0.87 on average) were 58% off, and 86% had the right sign. So rev-vdW-DF2 missed our pass mark (0.2 eV and 25%, with differences under 50% off and 85% right in sign). RPBE met it. Trends between faces are barely tested. No measured case had a halogen, a precursor or a large ligand, or was on Mo or a silicide.", "In all 26 whole reactions that were checked against tabulated enthalpies (of metal halides, carbonyls and RuO₄), all four methods put the way from the gaseous precursor to the film too far uphill, by a mean 1.6 to 1.9 eV a molecule (47% to 57% of the mean size). Their spread doesn't show this error, and how it's shared among the steps is unknown.", "That check is of clean faces. Among spectators only two values were checked, water's binding among O on Ru and CO's barrier to burning among O on Rh (with 0.44 of a layer, against the measured 0.5), and the mean absolute error was 0.18 eV (20% of the mean size) in rev-vdW-DF2, 0.33 (37%) in r²SCAN+rVV10, 0.18 (21%) in optB88-vdW and 0.27 (30%) in RPBE. These are too few for a pass.", "A lower arrangement may exist. A fragment that is no step's reactant has seldom had such a start.", "Of 161 random states and tops on covered faces, a search twice as long from another seed found one lower by over 0.1 eV for 29 (18%), by 1.12 eV at most, and only a higher one for 25. It found one for 1 of the 2 that had none.", "In 14 random cases with no spin in the narrower cells, VASP's r²SCAN+rVV10 gave the saddles' heights over their two ends within 0.008 eV of this program's on average (1.0% of their mean size), and 0.04 eV at worst."], "outcome": "The top is a saddle that was converged on DFT's forces, with a negative curvature along its mode. DFT relaxations from its two sides gave the structures before and after it. Those could stop at 0.05 eV/Å, so either may be a shelf and no true minimum.", "top_above_the_reactants_eV": {"covered": {"rev-vdW-DF2": 0.01, "r²SCAN+rVV10": 0.03, "optB88-vdW": 0.0, "RPBE": -0.05, "range": "0.08 eV, of values near zero (0.03 eV without RPBE)"}, "clean": {"rev-vdW-DF2": 0.04, "r²SCAN+rVV10": 0.08, "optB88-vdW": 0.01, "RPBE": -0.08}}, "top_above_the_free_molecule_eV": {"covered": {"rev-vdW-DF2": -3.66, "r²SCAN+rVV10": -4.34, "optB88-vdW": -3.41, "RPBE": -1.17, "range": "3.17 eV, 101% of their mean size (0.93 eV without RPBE)", "signs": "agree"}, "clean": {"rev-vdW-DF2": -4.51, "r²SCAN+rVV10": -5.23, "optB88-vdW": -4.31, "RPBE": -2.24}}, "rise_of_the_top_from_the_clean_face_eV": {"rev-vdW-DF2": 0.85, "r²SCAN+rVV10": 0.89, "optB88-vdW": 0.9, "RPBE": 1.07, "range": "0.22 eV, 24% of their mean size (0.05 eV without RPBE)", "signs": "agree"}, "entrance": "PET-MAD pressed the molecule through the layer onto the slab and lifted it off in several ways, and DFT relaxed only the highest point of the lowest one or two, with the height of its centre held and springs that keep its bonds from stretching far, which can raise it. A point whose layer then moved by over 0.8 Å is passed over, so the easiest way in may be lower. It lay 3.8 Å from the slab, and at -0.37 eV against the free molecule in rev-vdW-DF2. So no clear barrier over the gas was seen, but the potential may hide one further in.", "rates": {"about": "By transition-state theory, at kT/h over the highest in free energy of the top and the two sides, with no tunnelling, diffusion or count of equivalent paths. Where two fragments meet, a constant is per site, and is to be multiplied by both coverages. The adsorbate's atoms vibrate harmonically on a rigid slab, with imaginary modes and those under 50 cm⁻¹ raised to that, which understates the entropy of what is loosely bound. They leave out the layer's own vibrations and the entropy of its arrangements. The products apart have no energy here, so no rise to them is counted.", "°C": [200, 300, 400], "forward": {"rev-vdW-DF2_zero_point_change_to_the_top_eV": -0.01, "rev-vdW-DF2_prefactor_over_the_top_at_300_°C_per_s": "3.6e+12", "log10_rate_constant_per_s": {"rev-vdW-DF2": [12.6, 12.6, 12.6], "r²SCAN+rVV10": [12.3, 12.4, 12.4], "optB88-vdW": [12.7, 12.6, 12.6], "RPBE": [13.0, 13.0, 13.0], "range": [0.7, 0.6, 0.6], "range_without_RPBE": [0.4, 0.2, 0.2]}}, "from_the_gas": {"about": "Of an ideal gas that is trapped at every collision, and then either leaves or takes this step, on 15 sites a nm². It assumes a free way to where the path begins, which may be a ready hole in the layer, so the real chance may be orders of magnitude lower.", "collisions_per_site_and_s_at_10_Pa": [5200.0, 4700.0, 4400.0], "log10_chance_per_collision_if_the_way_in_is_free": {"rev-vdW-DF2": [0.0, 0.0, 0.0], "r²SCAN+rVV10": [0.0, 0.0, 0.0], "optB88-vdW": [0.0, 0.0, 0.0], "RPBE": [0.0, 0.0, 0.0], "range": [0.0, 0.0, 0.0], "range_without_RPBE": [0.0, 0.0, 0.0]}}}, "in_rev-vdW-DF2": {"apart": {"Ru(CO)5*": "Ru to 3 Ru; C to 2 Ru (×2); C to 1 Ru (×2); O to 1 Ru", "Ru(CO)4*": "Ru to 3 Ru; C to 3 Ru (×2); O to 1 Ru"}, "along_the_path": {"before": {"eV_against_the_top_on_the_structures_mesh": -0.01, "parting_Ru1–O5_Å": 2.38, "bonded": "Ru to 3 Ru; C to 2 Ru (×2); C to 1 Ru (×2); O to 1 Ru"}, "top": {"eV_against_the_top_on_the_structures_mesh": 0.0, "parting_Ru1–O5_Å": 2.7, "bonded": "Ru to 3 Ru; C to 2 Ru (×2); C to 1 Ru (×2); O to 1 Ru (×2)"}, "after": {"eV_against_the_top_on_the_structures_mesh": -0.19, "parting_Ru1–O5_Å": 3.62, "bonded": "Ru to 3 Ru; C to 2 Ru; C to 1 Ru; C to 3 Ru (×2); O to 1 Ru (×2)"}}, "at_the_top": {"bonds_to_the_slab_Å": {"Ru1–Ru(s)": [2.7, 2.77, 2.99], "C2–Ru(s)": [2.01, 2.05], "C4–Ru(s)": [1.88], "C6–Ru(s)": [2.08, 2.41], "O7–Ru(s)": [2.21], "C8–Ru(s)": [2.04], "O9–Ru(s)": [2.36]}, "own_bonds_Å": {"Ru1–O3": 2.35, "C2–O3": 1.22, "C4–O5": 1.17, "Ru1–C6": 1.98, "C6–O7": 1.24, "Ru1–C8": 1.97, "C8–O9": 1.22, "Ru1–C10": 1.91, "C10–O11": 1.15}, "bader_charge_e": -1.18, "bader_charges_e": {"Ru1": 0.74, "C2": 0.55, "O3": -1.08, "C4": 0.84, "O5": -1.11, "C6": 0.52, "O7": -1.07, "C8": 0.61, "O9": -1.07, "C10": 0.97, "O11": -1.08}, "work_function_eV": {"the_layer_alone": 5.69, "with_it": 5.96}, "wavenumbers_cm-1": "54i 42 56 75 79 95 119 138 146 161 227 250 289 299 338 360 372 373 388 400 409 413 420 430 439 461 515 592 1467 1554 1574 1856 2020", "to_the_nearest_spectators_Å": ["C2–O(l) 3.29", "O7–O(l) 3.30", "C4–O(l) 3.32"], "structure_Å": "Ru1 0.00 0.00 2.24; C2 -2.04 -1.56 1.44; O3 -1.79 -1.47 2.63; C4 -2.35 1.78 1.79; O5 -2.08 1.59 2.91; C6 1.10 1.54 1.67; O7 2.15 2.08 2.04; C8 1.38 -1.30 1.73; O9 2.14 -2.15 2.16; C10 0.68 0.04 4.03; O11 1.15 0.06 5.08; Ru(s) -1.45 -0.33 -0.09; Ru(s) 1.33 -0.37 -0.08; Ru(s) -0.04 1.95 -0.02; Ru(s) -2.84 -2.65 -0.04; Ru(s) -2.74 2.02 -0.03; Ru(s) 2.63 2.04 -0.12; Ru(s) 2.72 -2.67 -0.07; O(l) -0.12 -4.22 1.18; O(l) 2.75 5.19 1.10; O(l) -5.37 0.52 1.19"}}, "notes": ["Where a top lies below the reactants or the products, the barrier is only the rise to the higher of those."], "doubts": ["Some of these results are doubtful; see the notes after them."], "notes_on_the_results": {"doubts": ["Ru(CO)5* has a ligand that touches its Ru only by another atom than the usual C, which is 2.72 Å away.", "Ru(CO)5* has a ligand that touches its Ru only by another atom than the usual C, which is 2.76 Å away.", "In rev-vdW-DF2 1 of 6 starts of Ru(CO)5* didn't stay as they were. The lowest of those became Ru(CO)4* + CO*, 0.42 eV above the given state, which may be short-lived.", "Ru(CO)5* on the clean face has a ligand that touches its Ru only by another atom than the usual C, which is 2.73 Å away.", "Ru(CO)5* on the clean face has a ligand that touches its Ru only by another atom than the usual C, which is 2.76 Å away.", "In rev-vdW-DF2 2 of 4 starts of Ru(CO)5* on the clean face didn't stay as they were. The lowest of those became Ru(CO)3* + 2 CO*, 0.07 eV above the given state, which may be short-lived.", "On PET-MAD 85 of 112 starts of Ru(CO)5* on the clean face broke up, so it may split as it lands. Its state is only the lowest that stayed whole.", "Ru(CO)4* has a ligand that touches its Ru only by another atom than the usual C, which is 2.75 Å away.", "Ru(CO)4* on the clean face has a ligand that touches its Ru only by another atom than the usual C, which is 2.64 Å away.", "In rev-vdW-DF2 1 of 5 starts of Ru(CO)4* on the clean face didn't stay as they were. The lowest of those became Ru(CO)3* + CO*, 0.22 eV above the given state, which may be short-lived.", "On PET-MAD 18 of 112 starts of Ru(CO)4* on the clean face broke up, so it may split as it lands. Its state is only the lowest that stayed whole."]}, "run_times": ["a search for a fragment's layers with the learned potential PET-MAD (137 atoms): 3,325 s on 16 vCPUs (AMD EPYC).", "anneals by molecular dynamics, and relaxations with a learned potential, and not DFT (108 atoms): 91 s on one shared H100.", "relaxations with a learned potential, and not DFT (108 atoms): 1 s on one shared H100.", "rev-vdW-DF2 relaxation of a slab in our DFT code, 4 runs (108 atoms): 76 to 169 s each on 16 vCPUs (AMD EPYC).", "rev-vdW-DF2 single point on a slab in our DFT code, with a search for lower electronic states, 4 runs (108 to 119 atoms): 48 to 1,043 s each on 16 vCPUs (AMD EPYC).", "a search for a fragment's poses with the learned potential PET-MAD (111 atoms): 2,005 s on 16 vCPUs (AMD EPYC).", "a search for a step's saddles with the learned potential PET-MAD, 2 runs (111 to 119 atoms): 1,458 to 1,500 s each on 16 vCPUs (AMD EPYC, Intel Xeon).", "a search for a fragment's poses among spectators with the learned potential PET-MAD (119 atoms): 1,192 s on 16 vCPUs (AMD EPYC).", "rev-vdW-DF2 search for a saddle and its ends in our DFT code, with the learned potential PET-MAD choosing the steps (119 atoms): 1,983 s on 16 vCPUs (AMD EPYC).", "r²SCAN+rVV10 single point on a slab in our DFT code, with a search for lower electronic states, 2 runs (108 to 119 atoms): 358 to 403 s each on 16 vCPUs (AMD EPYC).", "optB88-vdW single point on a slab in our DFT code, with a search for lower electronic states, 2 runs (108 to 119 atoms): 111 to 134 s each on 16 vCPUs (AMD EPYC).", "RPBE single point on a slab in our DFT code, with a search for lower electronic states, 2 runs (108 to 119 atoms): 74 to 120 s each on 16 vCPUs (AMD EPYC).", "rev-vdW-DF2 force constants of an adsorbate by finite differences in our DFT code, 2 runs (119 atoms): 1,468 to 2,167 s each on 16 vCPUs (AMD EPYC, Intel Xeon)."]}